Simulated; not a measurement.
{"formula": "GaMo4Te4Se4", "space_group": "F-43m", "property": "band gap", "method": {"name": "HSE06, without phonons or spin–orbit coupling", "program": "dft", "known_error": "We have no test on such magnets, and in our tests on 44 magnetic insulators of 3d metals HSE06 missed the measured gap by 0.7 eV on average."}, "notes": ["The least direct gap is taken within one spin.", "Spin–orbit coupling, which is left out, may narrow this gap.", "In our tests on 257 tellurides, it took 0.2 eV off the gap in the median, and up to 0.6.", "HSE06 with spin–orbit coupling isn't set up here for magnets.", "An atomic sphere holds only a third to three quarters of a 4d or 5d ion's spin.", "The remaining notes are on the crystal's structure and ground state.", "r²SCAN can choose the wrong magnetic order, or give one to a crystal that really has none."], "caution": "Some of these results are doubtful; see the notes after them.", "structure": {"cell": {"a": 10.74}, "sites": [["Ga", "4a", 0, 0, 0], ["Mo", "16e", 0.405, 0.405, 0.405], ["Te", "16e", 0.1372, 0.1372, 0.1372], ["Se", "16e", 0.6304, 0.6304, 0.6304]], "relaxed_in": "r²SCAN", "starting_structure": "a calculated one from the Materials Project"}, "values": {"band_gap_eV": 0.92, "gap_type": "between opposite spins", "valence_top_at": "Γ", "conduction_bottom_at": "L", "least_direct_gap_eV": 1.1, "least_direct_gap_at": "L", "band_gap_with_spin_orbit_eV": null, "sizes_of_the_largest_moments_within_atomic_spheres_μB": {"Mo": 0.21}}, "ground_state": {"method": "r²SCAN", "program": "dft", "energy_above_hull_meV_per_atom": 0, "band_gap_eV": 0.42, "band_gap_with_spin_orbit_eV": 0.34, "magnetic_order": "ferromagnetic", "kind_of_order_is_decided_in_this_method": false}, "notes_on_the_results": {"notes": ["The valence top is in the majority spin, and the conduction bottom in the other.", "HSE06 can hold up moments and open a false gap in a compound of a 4d or 5d metal that is really a metal, as many ruthenates and molybdates are.", "The remaining notes are on the crystal's structure and ground state.", "The magnetic order is undecided, since the lowest states are too close to rank with confidence.", "A distortion to a lower symmetry strains the crystal by up to 1.1% and shifts atoms by up to 0.07 Å, which is averaged out in the structure that is given."]}, "run_times": {"this_property": ["HSE06 single point with band energies, 2 runs (13 atoms, 3×3×3 k-mesh, bands at 3 k-points, spin-polarised): 3.0 to 5.2 min each on 16 vCPUs (AMD EPYC).", "PBEsol+U single point, 2 runs (13 atoms, 2×2×2 k-mesh, spin-polarised): 13 to 15 s each on 4 vCPUs (AMD EPYC).", "PBEsol+U search for the lowest filling of the orbitals (13 atoms, 2×2×2 k-mesh, spin-polarised, light settings): 1.8 min on 4 vCPUs (AMD EPYC).", "Together these used 2.3 vCPU-hours."]}}